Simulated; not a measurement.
{"formula": "VOF3", "space_group": "P2_1/c", "property": "point defect", "of": {"defect": "Fe on V's site"}, "method": {"name": "r²SCAN+rVV10 supercell at one k-point, searched from several starting structures in PBEsol, corrected for its size, and set against HSE06's band edges", "program": "VASP 6.6.1, with our DFT code for the band edges and the permittivity, and pydefect 0.10.1 for the correction", "known_error": "Twenty-nine levels of Ti to Cu, nearly all in tetrahedral semiconductors, were 0.2 eV from measured ones on average, but both in gaps of over 3.5 eV were 0.8 too high; formation energies were 0.5 eV off for Schottky and Frenkel pairs, nearly all in halides, and a like calculation of neutral oxygen vacancies was 0.8 eV off."}, "notes": ["Charges from +1 to −3 were calculated, in a supercell of 80 atoms whose images lie 10.7 Å apart. There, at one mean-value k-point, away from Γ, VASP relaxed 26 defect structures with PBEsol, and then, with r²SCAN+rVV10, the best at each charge that the defect held. A relaxation stops, often at its first step in the second functional, once it is predicted to gain under 4 meV more in the first or 8 meV in the second, and that gain is counted. One that runs out of steps may have up to 50 meV left. The size correction (after Kumagai and Oba) uses a static permittivity of 3.7 to 6.4 by axis.", "Only the nearest neighbours are listed, so longer bonds may be left out.", "The remaining notes are on the crystal's structure and ground state.", "In our tests on thirteen oxides of pentavalent V, the gap in r²SCAN was from 13% narrower than the measured one to 30% wider, and more often wider."], "caution": "Some of these results are doubtful; see the notes after them.", "values": {"stable_charges": null, "transition_levels": null, "formation_energy_with_fermi_level_at_valence_band_top_eV": null, "formation_energy_with_fermi_level_in_mid_gap_eV": null}, "structure": {"cell": {"a": 5.483, "b": 4.991, "c": 9.255, "beta": 91.19}, "sites": [["V", "4e", 0.1746, 0.0836, 0.3758], ["O", "4e", 0.3029, 0.1664, 0.9406], ["F", "4e", 0.0478, 0.2066, 0.2102], ["F", "4e", 0.1537, 0.6365, 0.0458], ["F", "4e", 0.4105, 0.6105, 0.8146]], "relaxed_in": "r²SCAN+rVV10", "starting_structure": "a measured one from the Crystallography Open Database"}, "ground_state": {"method": "r²SCAN+rVV10", "program": "our DFT code", "energy_above_hull_meV_per_atom": 0, "magnetic_order": "none"}, "notes_on_the_results": {"notes": ["The band edges are HSE06's, by our DFT code, 5.4 eV apart. Aligned by the mean electrostatic potential, HSE06's valence-band top lies 0.89 eV below r²SCAN+rVV10's, and its conduction-band bottom 0.77 eV above r²SCAN+rVV10's, whose gap is 3.74 eV with the supercell's settings. Unless it is said below, a deep level stays put while those edges move, so its depth changes by that edge's shift.", "The defect's levels aren't settled, since at a charge of +1, −1 and −3 a run didn't finish or didn't settle.", "The study goes on without counting those runs of the defect, so none of the numbers below is settled. That leaves no calculated state at a charge of −3, though one there may be stable. It may lie far lower, so any formation energy below may be far too high, and any charge beyond those that were calculated is a guess. As the Fermi level rises through the gap, the defect's charge goes from +1 to 0, then −1. (+1/0) lies 1.23 eV above the valence-band top and 4.17 eV below the conduction-band bottom. (0/−1) lies 3.83 eV above the valence-band top and 1.57 eV below the conduction-band bottom.", "At a charge of −1, with four unpaired electrons and 82% of the atoms' spin on one Fe, it has 1 O at 1.61 Å and 2 F at 1.77 to 1.93 Å, where V had 1 O at 1.55 Å and 2 F at 1.72 to 1.78 Å. At a charge of 0, with three unpaired electrons and 70% of the atoms' spin on one Fe, it has 1 O at 1.61 Å and 4 F at 1.71 to 1.91 Å, where V had 1 O at 1.55 Å and 4 F at 1.72 to 1.97 Å. At a charge of +1, with four unpaired electrons and 87% of the atoms' spin on one Fe and one O, it has 5 F at 1.69 to 1.93 Å and 1 O at 1.74 Å, where V had 1 O at 1.55 Å and 4 F at 1.72 to 1.97 Å, and lies 0.3 Å off the site.", "Formation energy, not settled: 3.25 eV with the Fermi level in mid-gap (2.02 eV at the valence-band top and 1.69 eV at the conduction-band bottom), with chemical potentials, counted from the elements at 0 K, of −3.79 eV for Fe and −6.64 eV for V, in equilibrium with solid FeF₃ from the Materials Project, solid VF₄ and solid VOF₂ from our own calculations. By these energies the crystal can't form from F₂ and O₂ at 1000 K and 1 bar (−1.09 eV for F and −1.10 eV for O), so the growth that needs the least of those gases is taken, whether or not it is the best.", "At a charge of −1 the defect can capture a hole from the valence-band top, which frees 3.83 eV. Its luminescence isn't settled, since its levels aren't, so these numbers are only for information. The atoms then move, by 2.5 amu^½ Å in mass-weighted distance, and give 1.23 eV to phonons, so the emission peaks at 2.60 eV. Of that relaxation, 0.32 eV is the correction for the cell's size, mostly for the ions' polarisation beyond it. The motion and its forces are only those within the cell. By the forces that set off that motion, the phonons' mean energy is 52 meV, and so the Huang–Rhys factor is 24. That makes the band 0.59 eV wide at half its height in the cold, and 0.68 eV at 300 K. The two states' parabolas cross 1.4 eV up, which is the classical barrier to capture without light. Any error in HSE06's gap passes into these energies.", "At a charge of +1, −1, −2 and −3 at least one starting structure didn't settle, or rearranged the whole cell, and is left out. Where Fe has a partly filled d or f shell, its levels are less sure, since r²SCAN misplaces such a shell. The spin isn't settled, since with two unpaired electrons the charge of +1 lies only about 0.02 eV higher than with four."]}, "run_times": {"this_property": ["Our DFT code, r²SCAN single point (20 atoms, 36 k-points): 10 s on 4 vCPUs (AMD EPYC).", "Our DFT code, r²SCAN single point (20 atoms, 150 k-points): 8 s on 16 vCPUs (AMD EPYC).", "Our DFT code, r²SCAN single point with band energies, 2 runs (20 atoms, 36 k-points): 7 s (bands at 46 k-points) and 9 s (bands at 93 k-points) on 16 vCPUs (AMD EPYC).", "Our DFT code, r²SCAN single point with band energies (20 atoms, 72 k-points, bands at 4 k-points): 16 s on 4 vCPUs (AMD EPYC).", "Our DFT code, HSE06 single point with band energies (20 atoms, 24 k-points, bands at 5 k-points): 71 s on 16 vCPUs (AMD EPYC).", "Our DFT code, r²SCAN DFPT Γ-point phonons, permittivity and Born charges with their ground state (20 atoms, 36 k-points, further k-points of its own for the field's response): 46 s on 16 vCPUs (AMD EPYC).", "pydefect, finite-size charge corrections, 17 runs: 2 to 3 s each on 4 vCPUs (AMD EPYC), summing to 40 s.", "Its runs, timed or not, include those on the perfect crystal, and any on an element, but not those behind its hull of competing phases."]}}